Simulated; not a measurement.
{"formula": "Na3Cr2SbTe6", "space_group": "C2/m", "property": "Mössbauer parameters", "of": {"nucleus": "121Sb"}, "method": {"name": "r²SCAN+rVV10", "program": "dft", "known_error": "In our tests its isomer shifts missed 16 measured ones by 0.5 mm/s on average, and its quadrupole couplings missed 83 measured ones of various elements, three of them Sb's, by 10% in the median."}, "notes": ["The parameters are for atoms at rest. Velocities are for the γ ray of 37.13 keV. The coupling is eQVzz, for the ground level's tabulated quadrupole moment Q of −543 mb (Stone, IAEA, INDC(NDS)-0833, 2021).", "The hyperfine field rests on the calculated magnetic order, leaves out its orbital and dipolar parts, and isn't given as a value. At Sb in Pd₂MnSb it was 15% too large (Phys. Rev. C 13, OSTI 7362589).", "The isomer shift is against InSb, from the density at the nucleus by a straight line that is fitted to the measured shifts of 16 sites. In our tests that line put InSb itself at +0.47 mm/s, and not at zero. How well it ranks similar crystals hasn't been tested.", "Spin–orbit coupling is left out, which can move the gradients at and beside Sb and Te. In our tests it moved some heavy elements' by next to nothing, and Bi's in Bi₂Se₃ by over half.", "The gradients are those of the magnetic state, whose order, uneven filling of the orbitals or slight distortion can give a site a gradient or an asymmetry that the structure's symmetry forbids.", "The remaining notes are on the crystal's structure and ground state.", "r²SCAN+rVV10 can choose the wrong magnetic order, or give one to a crystal that really has none."], "caution": "The crystal's structure or ground state is in some doubt; see the notes after the results.", "structure": {"cell": {"a": 7.19, "b": 12.459, "c": 7.779, "beta": 108.06}, "sites": [["Na", "2a", 0, 0, 0], ["Na", "4g", 0, 0.3438, 0], ["Cr", "4h", 0, 0.1675, 0.5], ["Sb", "2d", 0, 0.5, 0.5], ["Te", "4i", 0.2124, 0, 0.7108], ["Te", "8j", 0.2494, 0.1792, 0.2869]], "relaxed_in": "r²SCAN+rVV10", "starting_structure": "a calculated one from the Alexandria database"}, "values": {"sites": {"Sb": {"isomer_shift_mm_per_s": -6.84, "quadrupole_coupling_mm_per_s": -0.51, "Vzz_1e21_V_per_m2": 1.17, "asymmetry": 0.32, "Vzz_axis": "at 36° to its shortest bond (to Te)", "contact_hyperfine_field_T": null}}}, "ground_state": {"method": "r²SCAN+rVV10", "program": "dft", "energy_above_hull_meV_per_atom": 26, "magnetic_order": "ferromagnetic"}, "notes_on_the_results": {"notes": ["At Sb the calculation gives a contact hyperfine field of −23.6 T, counted as positive along the crystal's net spin moment.", "By Löwdin's projections, Sb's valence shell holds 1.94 s and 2.64 p electrons, of which the p orbital along the axis of Vzz holds 0.89 electrons, and the two across it 0.88 each on average. These counts move charge from anions to cations, so they compare only between sites with like neighbours, and to about 0.03 electron. In our tests an imbalance of under 0.2 electron followed the gradient poorly. In a few test crystals an s electron was worth about −19 mm/s of shift, and a p electron +1.", "The remaining notes are on the crystal's structure and ground state.", "Calculated moments can open a gap as narrow as this crystal's in one that is really a metal, as r²SCAN's do in TaSe₂, though a real gap may also be wider."]}, "run_times": {"this_property": ["r²SCAN+rVV10 single point with electric field gradients (12 atoms, 160 k-points, spin-polarised): 41 s on 16 vCPUs (Intel Xeon).", "r²SCAN+rVV10 single point (12 atoms, 160 k-points, spin-polarised): 64 s on 16 vCPUs (Intel Xeon).", "Together these used 28 vCPU-minutes."]}}